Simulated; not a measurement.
{"formula": "ScNi", "space_group": "Pm-3m", "property": "relaxed structure and ground state", "method": {"name": "optB86b-vdW", "program": "VASP 6.6.1", "in_general": "The crystal is relaxed with density functional theory in VASP, a plane-wave PAW code, using optB86b-vdW, a nonlocal van der Waals functional, with spin. DFT starts from a learned potential's guess (PET-MAD or PET-OMat) where that lies near the starting structure, and from the starting structure too where the guess goes far. A few collinear magnetic orders are tried wherever a moment survives, and the relaxation keeps the starting symmetry unless such an order lowers it. All this is at 0 K, for perfectly ordered crystals, without zero-point energy, spin–orbit coupling or a Hubbard U. VASP gives the energies, forces and stresses, and our own optimiser moves the atoms and the cell, with the stress corrected for the finite cutoff."}, "values": {"volume_Å3_per_atom": 15.45, "density_g_per_cm3": 5.57, "formation_energy_eV_per_atom": -0.543, "band_gap_eV": 0.0, "magnetic_order": "none"}, "structure": {"cell": {"a": 3.138}, "sites": [["Sc", "1a", 0, 0, 0], ["Ni", "1b", 0.5, 0.5, 0.5]], "relaxed_in": "optB86b-vdW", "starting_structure": "a measured one from the Crystallography Open Database", "before_relaxation": {"space_group": "Pm-3m", "cell": {"a": 3.171}, "sites": [["Sc", "1a", 0, 0, 0], ["Ni", "1b", 0.5, 0.5, 0.5]]}}, "measured": ["Measured at an unlisted temperature: a = 3.171 Å (Transactions of the Metallurgical Society of AIME 224, 1082, 1962; COD 1523178). The relaxed volume is 3.1% smaller."], "notes_on_the_results": {"notes": ["Relaxed ScNi: space group Pm-3m, 2 atoms in the primitive cell, 15.45 Å³ per atom, 5.57 g/cm³", "Neighbours: Sc has 8 Ni at 2.72 Å and 6 Sc at 3.14 Å. Ni has 8 Sc at 2.72 Å and 6 Ni at 3.14 Å.", "Formation energy: −0.543 eV per atom, from hcp Sc (space group P6_3/mmc) and ferromagnetic fcc Ni (space group Fm-3m).", "Magnetism: no moments. No lower state came from starting with parallel or opposed spins.", "Band gap (optB86b-vdW): none, so it is a metal. The density of states at the Fermi level, averaged over about 0.1 eV, is 0.67 per eV per atom."]}, "run_times": {"this_calculation": ["VASP, optB86b-vdW single point, 14 runs (light settings): from 11 s (2 atoms, 1,372 k-points) to 81 s (4 atoms, 864 k-points, spin-polarised) on 16 vCPUs, summing to 9.8 min.", "The learned potential PET-OMat, finite-difference Hessian to precondition DFT's relaxation, 2 runs (2 atoms): 7 to 11 s each on 4 vCPUs (AMD EPYC).", "VASP, optB86b-vdW relaxation, 2 runs (2 atoms): 48 s (1,458 k-points, 2 steps) and 60 s (3,456 k-points, 3 steps) on 16 vCPUs.", "VASP, optB86b-vdW single point with band energies (2 atoms, 1,372 k-points, bands at 140 k-points): 22 s on 16 vCPUs (AMD EPYC).", "Together these used 3.2 vCPU-hours."]}}